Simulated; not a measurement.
{"formula": "Ga2AlN3", "space_group": "Imm2", "property": "point defect", "of": {"defect": "interstitial Ga"}, "method": {"name": "HSE06 supercell at one k-point, with the atoms held where r²SCAN left them after a search in PBEsol, and corrected for its size", "program": "VASP 6.6.1, with our DFT code for the band gap and the permittivities, and pydefect 0.10.1 for the correction", "known_error": "This sort of defect wasn't checked systematically, but donors' levels deeper than 0.1 eV were 0.3 eV from measured ones on average, and anion vacancies' 0.5 eV."}, "notes": ["Each charge's spin was chosen at a k-point that splits degenerate levels, and in PBEsol unless another came close there, so a higher one may be the true one. Only its likeliest places were calculated, so a lower one may have been missed. Only the nearest neighbours are listed, so longer bonds may be left out.", "The remaining notes are on the crystal's structure and ground state.", "The gap in r²SCAN is typically 20 to 30% too narrow, by our tests."], "caution": "Some of these results are doubtful; see the notes after them.", "structure": {"cell": {"a": 3.151, "b": 9.453, "c": 4.451}, "sites": [["Ga", "4d", 0, 0.3341, 0], ["Al", "2a", 0, 0, 0.0011], ["N", "2b", 0, 0.5, 0.7377], ["N", "4d", 0, 0.1627, 0.7565]], "relaxed_in": "r²SCAN", "starting_structure": "a calculated one from the Alexandria database"}, "values": {"host_band_gap_eV": 3.77, "stable_charges": [3, 1, 0], "transition_levels": [{"charges": "+3/+1", "above_valence_band_eV": 2.75, "below_conduction_band_eV": 1.01}, {"charges": "+1/0", "above_valence_band_eV": 3.58, "below_conduction_band_eV": 0.19}]}, "ground_state": {"method": "r²SCAN", "program": "our DFT code", "energy_above_hull_meV_per_atom": 13, "magnetic_order": "none"}, "notes_on_the_results": {"notes": ["Charges from +3 to −3 were calculated, in a supercell of 72 atoms whose images lie 9.5 Å apart. There, at one mean-value k-point, away from Γ, VASP relaxed 18 defect structures with PBEsol, and then, with r²SCAN, the best at each charge that the defect held. A relaxation stops, often at its first step in the second functional, once it is predicted to gain under 4 meV more in the first or 8 meV in the second, and that gain is counted. One that runs out of steps may have up to 50 meV left. The size correction (after Kumagai and Oba) uses a static permittivity of 9.2.", "VASP then ran HSE06 on five of the defect's structures and on the perfect cell, with the atoms held. Those are the states that were stable in r²SCAN or might become so, and the hybrid hasn't tested any other charge. The valence-band top is the perfect cell's highest level, moved by r²SCAN's step from its k-point to the true top, and the gap of 3.8 eV is HSE06's by our DFT code.", "As the Fermi level rises through the gap, the defect's charge goes from +3 to +1, then 0. (+3/+1) lies 2.75 eV above the valence-band top and 1.01 eV below the conduction-band bottom. It takes more than one electron at once (negative U), and there the charge +2 lies 0.21 eV higher. (+1/0) lies 3.58 eV above the valence-band top and 0.19 eV below the conduction-band bottom. No negative state was found to be stable in the gap (though the crossing (0/−1) lies only 0.07 eV inside the conduction band).", "Counting from the valence-band top, the study from r²SCAN's energies, in the same gap, has (+3/+1) at 2.72 eV; (+1/0) at 3.47 eV; (0/−1) at 3.76 eV.", "At a charge of +3, it has 4 N at 1.89 Å. At a charge of +1, it has 3 N at 1.89 to 2.09 Å and 1 Ga at 2.18 Å, and one N atom has moved 0.8 Å off its site. At a charge of 0, with one unpaired electron and 44% of the atoms' spin on two Ga, it has 2 N at 1.91 Å and 1 Ga at 2.18 Å, and one Ga atom has moved 1.2 Å away from it.", "HSE06 often makes so wide a gap too narrow, by a few tenths of an eV or, in the widest, by over 2 eV, so levels may lie further from one edge or both than is given, and one just inside the true gap may be missed."]}, "run_times": {"this_property": ["Our DFT code, r²SCAN single point (6 atoms, 135 k-points): 6 s on 4 vCPUs (Intel Xeon Platinum 8488C).", "Our DFT code, HSE06 single point (6 atoms, 135 k-points): 12 s on 16 vCPUs (AMD EPYC).", "Our DFT code, r²SCAN single point with band energies (6 atoms, 243 k-points, bands at 4 k-points): 9 s on 4 vCPUs (Intel Xeon Platinum 8175M).", "Our DFT code, r²SCAN DFPT Γ-point phonons, permittivity and Born charges with their ground state (6 atoms, 240 k-points, further k-points of its own for the field's response): 40 s on 4 vCPUs (Intel Xeon 6975P-C).", "pydefect, finite-size charge corrections, 25 runs: 2 to 3 s each on 4 vCPUs, summing to 54 s.", "Its runs, timed or not, include those on the perfect crystal, and the semilocal search for the defect's structures."]}}